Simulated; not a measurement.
{"material": "amorphous SiO₂/largely crystalline HfO₂ with an oxide layer of 75% B and 25% Ce", "family": "dipole layers between amorphous silica and largely crystalline hafnia", "design": {"dopant": "B", "codopant": "Ce", "share": 25}, "added_cations_1e14_per_cm2": {"B": 5.44, "Ce": 1.81}, "method": "Learned potentials made this structure. NEP89 quenched the two films, and PET-MAD relaxed them, and then, with every mass set to 25 u, melted the middle of the stack at 5000 K, held it at 3200 K for 4.5 ps, cooled it to 1400 K in 9 ps and then to 100 K, and relaxed it. r²SCAN at 500 eV (PAW, Γ point, dipole correction) then relaxed it for up to 12 steps, towards 0.12 eV/Å. Atoms tagged 0 stayed where the potentials put them, and those tagged 2 moved as one body. The undoped stacks' and crystalline oxides' values were calculated beforehand in the DFT code, with the same PAW files. A threshold shift is the vacuum step of a blank, which is the same stack with a layer of HfO₂, less this stack's.", "check_against_measurements": "This method missed its check: for six elements, differences between mean shifts were 0.32 V off, where 0.25 was allowed and predicting no change gives 0.44. That supports a large change's direction, and not its size. The other quantities are unchecked. No measured shift was compared for B. No measured shift was compared for Ce.", "limits": "There is no silicon channel, gate metal or fixed charge, and the layer was put at the interface by hand. The potentials have no explicit long-range electrostatics. PET-MAD's energies favour large dipoles more than r²SCAN's do, so it probably exaggerates differences between layers. The slab's free faces can set its gap. The melt's height is fixed by an assumed volume for each oxide, which the added thickness mostly repeats.", "note": "This is one small glass. Its step scatters from glass to glass by 0.6 to 1.2 V, depending on the layer, so only the mean of many is a prediction. A state's shares are as the DFT code divides it among the atoms, and another division would give other shares.", "zero_of_the_shifts": "The blank only adds HfO₂ to HfO₂, which should shift nothing, yet its vacuum step lies 0.26 ± 0.05 V from that of the stack with no layer, for an unknown cause. So the zero of these shifts is unsure by about that much, and those from the blank were mostly more negative than the measured ones.", "threshold_shift_of_all_cells_V": {"mean": -0.508, "standard_error": 0.073, "cells": 122, "mean_from_the_stack_with_no_layer": -0.241}, "r2SCAN": {"vacuum_step_hafnia_less_silica_eV": -0.783, "slab_gap_eV": 1.108, "highest_filled_state_shares": {"Si": 0.0, "O": 0.96, "Hf": 0.04, "B": 0.0, "Ce": 0.0}, "lowest_empty_state_shares": {"Si": 0.0, "O": 0.04, "Hf": 0.0, "B": 0.0, "Ce": 0.96}, "threshold_shift_V": -0.844, "largest_force_left_eV_per_angstrom": 0.284, "dopants": {"B": {"effective_coordination_number": 3.15, "oxygen_bond_angstrom": 1.393, "share_of_its_oxygens_on_Si": 0.24, "share_of_its_oxygens_on_Hf": 0.65}, "Ce": {"effective_coordination_number": 4.23, "oxygen_bond_angstrom": 2.199, "share_of_its_oxygens_on_Si": 0.2, "share_of_its_oxygens_on_Hf": 0.8}}, "Si_O_Si_bridges": 45, "oxygens_on_one_Si": 6, "O_O_bonds": 0}, "structure_from_the_learned_potentials": {"cell_angstrom": [10.5, 10.5, 29.0], "elements": "Si Si O O Si O O Si O Si Si Si O O O O Si Si O O O O Si O O O O O Si O Si O O O O O Si O Si O Si O O O O O O O O O Si O Si Si Si Si O Si O O O O O Si Si O O O O O O Si O O O O O O Hf O O O O O Hf O O Hf O Hf O O Hf O O O Hf Hf O Hf Hf O O Hf O O O O Hf Hf O Hf Hf Hf O O O O Hf O O O O O O O Hf O Hf Hf O O Hf O O O O Hf Hf Hf O Hf O O O B O B O O Ce O B O O O O B O O B O O Ce B", "tags": "100111101110010111010010101001011010100111000111111010001110000100111010112212212112222221111121121222211212222121211112221111112122212121211122111111111111111111111", "positions_angstrom": [[6.174, 3.096, 11.726], [10.06, 7.42, 6.354], [2.42, 7.739, 7.492], [3.664, 8.212, 9.889], [0.082, 0.821, 12.694], [0.777, 3.479, 9.577], [6.145, 5.824, 10.029], [6.4, 3.985, 6.9], [5.189, 10.3, 10.442], [2.969, 1.16, 13.895], [7.668, 0.906, 12.576], [7.18, 6.887, 6.048], [9.618, 8.591, 7.406], [2.093, 8.34, 11.943], [2.889, 2.609, 8.416], [0.787, 9.461, 9.893], [0.764, 3.418, 11.196], [7.403, 4.839, 9.617], [6.654, 5.325, 5.958], [2.246, 4.998, 13.907], [2.307, 5.9, 5.697], [6.117, 7.909, 5.317], [4.897, 5.334, 10.97], [0.992, 3.598, 6.891], [4.093, 4.318, 10.029], [8.722, 7.001, 5.488], [10.279, 7.327, 11.213], [6.251, 1.048, 8.464], [8.091, 9.01, 7.771], [5.482, 4.472, 12.233], [3.432, 8.661, 8.343], [2.606, 0.871, 10.472], [4.644, 8.486, 12.656], [0.709, 1.144, 8.338], [7.278, 3.548, 10.618], [4.889, 4.062, 7.47], [9.455, 5.937, 11.306], [2.571, 5.163, 8.171], [4.986, 8.916, 5.942], [1.358, 0.897, 13.694], [1.657, 0.187, 9.303], [7.042, 10.074, 13.202], [0.806, 8.001, 5.45], [0.138, 6.085, 7.115], [6.625, 2.439, 6.319], [8.552, 6.515, 18.139], [7.579, 0.825, 10.95], [8.235, 6.057, 12.356], [10.395, 9.789, 12.232], [10.372, 4.665, 11.709], [3.613, 7.943, 11.518], [2.778, 10.134, 8.335], [0.641, 8.683, 11.319], [1.266, 2.675, 8.225], [3.678, 4.028, 8.537], [6.469, 0.862, 6.84], [3.846, 6.347, 11.579], [4.122, 0.871, 11.083], [6.844, 2.28, 12.962], [7.447, 4.266, 8.1], [7.717, 10.283, 6.783], [4.834, 8.659, 7.548], [3.55, 8.438, 5.256], [6.652, 0.151, 9.779], [1.484, 5.181, 6.945], [7.299, 7.582, 7.533], [5.016, 2.208, 11.026], [7.617, 9.443, 9.264], [10.112, 0.415, 19.594], [5.354, 0.035, 5.915], [3.753, 0.335, 15.09], [2.321, 7.546, 5.878], [3.871, 5.449, 15.611], [5.939, 2.83, 16.32], [3.572, 4.386, 23.693], [6.017, 7.88, 23.741], [7.662, 0.927, 20.116], [6.336, 6.128, 21.929], [7.453, 0.88, 22.209], [1.021, 6.115, 18.644], [3.616, 6.125, 21.733], [2.015, 1.027, 16.484], [10.022, 6.936, 15.552], [8.87, 9.628, 21.732], [7.454, 4.379, 22.215], [8.824, 7.881, 23.69], [3.57, 0.881, 23.684], [2.205, 7.877, 22.211], [6.012, 0.876, 23.734], [0.351, 10.308, 16.398], [4.632, 5.895, 18.702], [8.044, 2.306, 18.0], [8.465, 9.626, 19.477], [6.531, 5.462, 17.09], [8.818, 0.882, 23.685], [0.737, 8.887, 15.095], [9.676, 6.358, 19.753], [10.118, 6.128, 23.318], [10.151, 8.296, 19.824], [2.205, 4.38, 22.215], [4.87, 9.626, 23.312], [6.335, 2.63, 21.927], [1.09, 9.629, 21.931], [0.616, 4.272, 17.795], [9.566, 4.374, 16.566], [6.016, 4.375, 23.744], [9.106, 1.188, 13.301], [8.864, 2.634, 21.733], [4.867, 6.127, 23.32], [2.202, 0.88, 22.213], [3.615, 2.636, 21.734], [8.2, 6.404, 16.083], [7.457, 7.878, 22.214], [6.115, 1.348, 17.794], [1.086, 6.128, 21.924], [2.388, 4.278, 20.158], [7.258, 8.401, 16.237], [7.514, 7.758, 20.077], [9.29, 2.302, 19.584], [8.822, 4.386, 23.69], [3.618, 9.626, 21.728], [1.085, 2.629, 21.923], [2.358, 0.798, 20.064], [8.998, 9.717, 17.362], [4.846, 2.862, 18.683], [2.39, 7.942, 20.125], [2.902, 2.548, 19.219], [6.814, 9.865, 18.213], [10.117, 9.628, 23.32], [2.865, 6.114, 19.543], [0.767, 7.876, 23.74], [0.761, 0.88, 23.742], [4.867, 2.629, 23.32], [7.061, 0.346, 16.121], [0.765, 4.376, 23.741], [7.366, 4.663, 20.059], [3.574, 7.879, 23.683], [1.252, 9.62, 19.612], [10.116, 2.629, 23.318], [6.678, 6.118, 19.064], [1.367, 9.326, 17.758], [4.775, 4.348, 17.032], [6.341, 9.627, 21.921], [8.864, 6.13, 21.732], [3.129, 2.776, 14.096], [7.56, 9.69, 16.913], [8.052, 4.925, 14.506], [3.307, 0.654, 16.411], [4.191, 0.654, 17.431], [3.831, 0.612, 12.645], [5.875, 8.916, 14.41], [9.907, 4.327, 19.486], [7.742, 5.916, 13.616], [0.199, 1.92, 11.511], [9.855, 1.547, 15.903], [8.778, 5.642, 9.863], [2.144, 3.508, 12.063], [2.698, 5.749, 14.988], [2.714, 3.993, 17.602], [1.933, 6.828, 15.376], [0.726, 7.534, 15.317], [0.781, 2.483, 18.622], [7.063, 6.954, 14.225], [8.29, 2.736, 15.739], [2.524, 3.785, 13.366]]}, "structure_after_r2SCAN": {"cell_angstrom": [10.5, 10.5, 29.0], "elements": "Si Si O O Si O O Si O Si Si Si O O O O Si Si O O O O Si O O O O O Si O Si O O O O O Si O Si O Si O O O O O O O O O Si O Si Si Si Si O Si O O O O O Si Si O O O O O O Si O O O O O O Hf O O O O O Hf O O Hf O Hf O O Hf O O O Hf Hf O Hf Hf O O Hf O O O O Hf Hf O Hf Hf Hf O O O O Hf O O O O O O O Hf O Hf Hf O O Hf O O O O Hf Hf Hf O Hf O O O B O B O O Ce O B O O O O B O O B O O Ce B", "tags": "100111101110010111010010101001011010100111000111111010001110000100111010112212212112222221111121121222211212222121211112221111112122212121211122111111111111111111111", "positions_angstrom": [[6.103, 3.093, 11.719], [10.06, 7.42, 6.354], [2.42, 7.739, 7.492], [3.635, 8.17, 9.868], [-0.046, 0.799, 12.51], [0.71, 3.529, 9.509], [6.044, 5.809, 10.006], [6.4, 3.985, 6.9], [5.143, 10.295, 10.459], [2.764, 1.282, 13.859], [7.582, 0.882, 12.56], [7.18, 6.887, 6.048], [9.618, 8.591, 7.406], [1.976, 8.292, 11.879], [2.889, 2.609, 8.416], [0.762, 9.394, 9.797], [0.567, 3.416, 11.112], [7.318, 4.843, 9.612], [6.654, 5.325, 5.958], [1.736, 5.045, 13.797], [2.307, 5.9, 5.697], [6.117, 7.909, 5.317], [4.82, 5.325, 10.98], [0.992, 3.598, 6.891], [4.021, 4.301, 10.049], [8.722, 7.001, 5.488], [10.196, 7.279, 11.178], [6.251, 1.048, 8.464], [8.091, 9.01, 7.771], [5.413, 4.464, 12.236], [3.432, 8.661, 8.343], [2.558, 0.792, 10.522], [4.455, 8.586, 12.594], [0.709, 1.144, 8.338], [7.207, 3.555, 10.618], [4.889, 4.062, 7.47], [9.296, 5.949, 11.321], [2.571, 5.163, 8.171], [4.986, 8.916, 5.942], [1.237, 0.93, 13.458], [1.634, 0.158, 9.294], [6.923, 10.085, 13.19], [0.806, 8.001, 5.45], [0.138, 6.085, 7.115], [6.625, 2.439, 6.319], [7.834, 6.619, 18.131], [7.514, 0.837, 10.937], [8.101, 6.16, 12.382], [10.271, 9.765, 12.071], [10.114, 4.595, 11.675], [3.5, 7.922, 11.482], [2.778, 10.134, 8.335], [0.545, 8.638, 11.227], [1.266, 2.675, 8.225], [3.678, 4.028, 8.537], [6.469, 0.862, 6.84], [3.787, 6.341, 11.616], [4.076, 0.854, 11.14], [6.767, 2.271, 12.966], [7.447, 4.266, 8.1], [7.717, 10.283, 6.783], [4.834, 8.659, 7.548], [3.55, 8.438, 5.256], [6.604, 0.136, 9.778], [1.484, 5.181, 6.945], [7.299, 7.582, 7.533], [4.957, 2.198, 11.017], [7.588, 9.439, 9.259], [9.269, 0.537, 19.592], [5.354, 0.035, 5.915], [3.302, 0.533, 15.199], [2.321, 7.546, 5.878], [3.192, 5.579, 15.599], [5.194, 2.886, 16.324], [2.689, 4.504, 23.589], [5.134, 7.998, 23.636], [6.748, 1.068, 19.969], [5.454, 6.246, 21.824], [6.571, 0.998, 22.104], [0.275, 6.2, 18.573], [2.733, 6.243, 21.628], [1.252, 1.057, 16.249], [9.406, 7.018, 15.581], [7.988, 9.746, 21.627], [6.571, 4.497, 22.11], [7.942, 7.999, 23.585], [2.688, 0.999, 23.579], [1.322, 7.995, 22.106], [5.129, 0.994, 23.629], [-0.416, 10.41, 16.272], [3.878, 5.999, 18.622], [7.283, 2.425, 17.918], [7.625, 9.73, 19.414], [5.84, 5.52, 17.004], [7.936, 1.0, 23.581], [0.025, 8.986, 14.98], [8.98, 6.443, 19.713], [9.236, 6.246, 23.213], [9.316, 8.412, 19.75], [1.322, 4.498, 22.11], [3.987, 9.744, 23.208], [5.453, 2.748, 21.822], [0.208, 9.747, 21.826], [-0.103, 4.338, 17.763], [8.793, 4.522, 16.587], [5.133, 4.493, 23.64], [9.035, 1.134, 13.211], [7.981, 2.752, 21.628], [3.985, 6.245, 23.216], [1.319, 0.998, 22.109], [2.732, 2.754, 21.63], [7.619, 6.373, 16.079], [6.574, 7.996, 22.11], [5.38, 1.505, 17.877], [0.203, 6.246, 21.819], [1.586, 4.39, 20.038], [6.569, 8.456, 16.24], [6.614, 7.914, 19.978], [8.51, 2.422, 19.529], [7.94, 4.504, 23.586], [2.735, 9.744, 21.624], [0.202, 2.747, 21.819], [1.52, 0.91, 19.989], [8.218, 9.855, 17.328], [4.176, 3.022, 18.735], [1.537, 8.048, 20.027], [2.196, 2.605, 19.145], [5.994, 9.968, 18.117], [9.235, 9.746, 23.215], [2.117, 6.232, 19.487], [-0.116, 7.994, 23.636], [-0.122, 0.998, 23.638], [3.984, 2.747, 23.215], [6.305, 0.373, 16.011], [-0.117, 4.494, 23.636], [6.553, 4.762, 19.968], [2.692, 7.997, 23.578], [0.415, 9.74, 19.537], [9.233, 2.747, 23.213], [5.925, 6.235, 18.972], [0.541, 9.475, 17.676], [4.046, 4.443, 17.01], [5.458, 9.745, 21.816], [7.982, 6.248, 21.628], [2.829, 2.907, 14.076], [6.809, 9.793, 16.878], [7.504, 4.961, 14.414], [2.574, 0.845, 16.399], [3.272, 0.998, 17.559], [3.81, 0.726, 12.744], [5.559, 9.1, 14.397], [9.17, 4.41, 19.452], [7.419, 6.03, 13.558], [0.024, 1.893, 11.318], [9.058, 1.659, 15.835], [8.647, 5.7, 9.864], [1.93, 3.521, 11.992], [2.069, 5.848, 14.884], [1.997, 4.021, 17.515], [1.265, 6.926, 15.168], [0.068, 7.635, 15.226], [0.001, 2.542, 18.537], [6.743, 7.084, 14.14], [7.499, 2.864, 15.692], [2.181, 3.857, 13.308]]}, "run_times": ["melt and quench of 2 cells with the learned potential PET-MAD, 64 runs (165 atoms): 2,127 to 4,550 s each on 4 vCPUs (AMD EPYC, Intel Xeon).", "r²SCAN relaxation, 126 runs (165 atoms): 375 to 9,217 s each on 16 vCPUs (AMD EPYC, Intel Xeon).", "HSE06 single point, 3 runs (165 atoms): 893 to 955 s each on 16 vCPUs (Intel Xeon).", "r²SCAN relaxation, with no result as it passed its time limit: 21,604 s on 16 vCPUs (Intel Xeon)."]}